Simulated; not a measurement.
{"material": "amorphous Al₂O₃", "defect": "Ti in place of Al", "method": "These results are calculated by density functional theory, in the hybrid HSE06 unless a key names another functional. The film is modelled by 6 periodic cells, with no surface, which were chosen from 8 for a low energy and a wide gap. First the learned potential PET-MAD-S 1.6 quenched them from the melt at about 60 K/ps, with springs to keep hot anions from pairing. r²SCAN then aged each by keeping whichever of over 100 local disturbances lowered it, and r²SCAN+rVV10 relaxed it to zero stress. Plain r²SCAN then relaxed its atoms once more. Each site is a random Al atom of a cell. The film only relaxes about the defect, and isn't melted or annealed with it, so an impurity that was there during growth may be bonded otherwise. Our plane-wave PAW DFT code relaxed each charge at fixed volume and spin, first in r²SCAN (500 eV) from distorted starts and from the neighbouring charges' structures, and then in HSE06 (450 eV) from the best of those, at the k-point (¼, ¼, ¼), with Γ too for the band edges. Spin–orbit coupling and zero-point motion are left out. Charged cells have Kumagai and Oba's correction, and vertical levels that of Gake et al., both in our own code, with the film's dielectric constants from perturbation theory in r²SCAN, at Γ in one to three of its cells.", "known_error": "In our tests, mostly on vacancies, H and main-group guests in oxides and nitrides, a site's thermodynamic level in HSE06 moved by 0.05 eV in VASP at the same structures (root mean square), by 0.2 in a cell four times as large, and by 0.2 with 60% more starts, which moved a mean of six sites by 0.1. Most hardly moved, and a few by 1 eV or more. Those starts moved HSE06's vertical levels by 0.4 eV, and formation energies in both HSE06 and r²SCAN by 0.2, apart from two sites in Si₃N₄. Where we compared them, HSE06's gaps of such cells lay from about 1.5 eV under measured ones (SiO₂ and AlN) to about 1 over (Nb₂O₅), so whether a level near an edge is in a real film's gap isn't settled.", "check_against_measurements": "In HSE06, eleven vertical levels in amorphous oxides were 0.9 eV from measured absorption, photoemission and detrapping energies (root mean square), which misses our bar of 0.6, though an absorption also has the attraction that these leave out. The error in a change was 1.2 eV, against 2.1 for predicting none. HSE06's thermodynamic levels in two silicate glasses failed against redox potentials in melts: under 80% of pairs were in order, and changes were worse than predicting none. A melt compensates each charge and these cells don't, and the errors follow the defect's charge, by about 1 eV for each unit.", "definitions": "A level is the Fermi level at which two relaxed charges are equal in energy, whatever barrier lies between them. A vertical level keeps the atoms of its first charge, and has no attraction between electron and hole. Each method's edges are its own highest filled and lowest empty levels of the same cell with nothing added. They can be tail states, and they and the film's own traps can lie on the miscoordinated atoms that a fast quench leaves. U is the level at which a charge gains an electron less that at which it loses one. It is given only at sites where every carrier is on or beside the defect, and the spin on the Ti changes in both steps with no bond between anions made or broken, so its mean needn't be the difference of the mean levels. A carrier counts as spread if under about half of it lies in a sphere of 15 atoms' volume. So small a cell can't hold a shallow, hydrogen-like state. A state with no unpaired electron is spin-restricted. Each method has its own state of each charge, which is the lowest that it found, except that one with a spread carrier has to be 0.7 eV lower to count, and one with a carrier trapped elsewhere 0.5 eV. Charges that weren't tried can be lower, as the film itself can trap further carriers. A bond is any contact within 0.45 Å of the covalent radii's sum that no third atom bridges at over 80°. Formation energies have the Fermi level at the method's own valence edge, and exchange atoms with ω-Ti and fcc Al. They leave out what the glass itself gained, where undoing the defect shows a gain. If the Ti held all the change, its formal valence would be the charge plus 3. An atom's spin or share is that in its Voronoi cell.", "charges_tried": ["+1", "0", "−1"], "site": "5 of 6", "place_angstrom": [3.14, 4.82, 4.74], "bonds_of_the_Al_that_was_there_in_r2scan": "O at 1.73, O at 1.74, O at 1.74, O at 1.77 Å", "the_host_cells_atoms_by_number_of_bonds_in_r2scan": {"Al": {"4": 24, "5": 18, "6": 2}, "O": {"2": 4, "3": 58, "4": 4}}, "structure_before_relaxing_made_from_the_r2scan_host": {"lattice_angstrom": [[10.76, 0.053, -0.124], [0.053, 10.451, 0.085], [-0.123, 0.085, 10.452]], "positions_angstrom": {"Al1": [5.57, 2.21, 2.63], "Al2": [6.56, 7.58, 10.44], "Al3": [8.26, 2.24, 7.97], "Al4": [1.29, 0.27, 4.81], "Al5": [3.82, 8.8, 1.04], "Al6": [1.55, 2.89, 6.32], "Al7": [9.18, 9.46, 0.87], "Al8": [4.74, 8.93, 8.48], "Al9": [1.46, 7.59, 5.53], "Al10": [5.71, 5.03, 8.74], "Al11": [4.79, 2.95, 6.31], "Al12": [0.52, 2.79, 3.82], "Al13": [7.01, 4.79, 1.19], "Al14": [9.42, 7.19, 7.05], "Al15": [5.37, 8.27, 4.06], "Al16": [2.75, 3.85, 2.06], "Al17": [10.48, 10.25, 8.64], "Al18": [10.44, 5.08, 5.86], "Al19": [2.83, 6.94, 2.74], "Al20": [4.54, 10.47, 5.92], "Al21": [7.46, 10.22, 8.78], "Al22": [10.41, 4.63, 1.31], "Al23": [8.62, 9.51, 6.16], "Al24": [3.4, 6.16, 10.21], "Al25": [3.12, 3.59, 9.37], "Al26": [5.78, 2.25, 10.0], "Al27": [2.93, 1.21, 8.31], "Al28": [8.92, 5.18, 9.27], "Al29": [6.13, 7.31, 6.44], "Al30": [8.54, 0.95, 3.16], "Al31": [6.01, 5.14, 3.85], "Al32": [3.06, 6.56, 7.48], "Al33": [6.32, 10.14, 1.97], "Al34": [1.05, 0.19, 1.58], "Al35": [1.97, 8.87, 8.66], "Al36": [7.49, 4.44, 6.65], "Al37": [0.41, 7.01, 9.93], "Al38": [7.26, 1.35, 5.45], "Al39": [3.32, 0.72, 3.01], "Al40": [8.61, 3.69, 3.66], "Al41": [7.81, 7.52, 2.64], "Al42": [0.09, 2.44, 9.64], "Al43": [0.0, 8.19, 3.4], "O44": [5.49, 1.46, 5.67], "O45": [1.37, 1.04, 3.14], "O46": [6.76, 8.82, 3.2], "O47": [6.01, 1.39, 1.1], "O48": [0.59, 1.65, 5.54], "O49": [2.71, 6.13, 5.79], "O50": [1.42, 7.17, 3.69], "O51": [3.29, 5.27, 3.04], "O52": [8.05, 2.66, 6.27], "O53": [7.42, 4.56, 4.71], "O54": [8.45, 0.11, 4.7], "O55": [7.04, 1.45, 9.08], "O56": [8.14, 3.91, 8.41], "O57": [0.55, 8.76, 9.71], "O58": [2.18, 8.19, 7.05], "O59": [5.66, 6.67, 4.78], "O60": [8.12, 8.06, 0.96], "O61": [2.06, 6.72, 9.09], "O62": [5.58, 8.93, 0.88], "O63": [3.78, 5.03, 8.49], "O64": [10.69, 9.37, 1.88], "O65": [9.83, 6.63, 8.74], "O66": [9.94, 9.14, 7.24], "O67": [5.09, 0.41, 3.1], "O68": [5.96, 3.98, 10.24], "O69": [1.73, 2.61, 9.02], "O70": [7.2, 2.04, 3.66], "O71": [0.63, 9.15, 4.82], "O72": [3.06, 0.19, 4.79], "O73": [4.6, 7.49, 7.51], "O74": [3.69, 2.42, 2.53], "O75": [8.96, 9.92, 9.63], "O76": [0.31, 1.04, 0.32], "O77": [3.44, 9.02, 9.66], "O78": [9.87, 1.58, 8.32], "O79": [6.56, 5.89, 7.41], "O80": [1.49, 0.12, 8.21], "O81": [6.68, 6.2, 2.35], "O82": [2.82, 10.17, 1.64], "O83": [3.09, 4.43, 0.42], "O84": [3.17, 2.38, 6.88], "O85": [5.46, 9.03, 5.64], "O86": [3.96, 8.22, 3.06], "O87": [7.87, 7.94, 6.38], "O88": [8.11, 0.08, 1.75], "O89": [8.69, 4.37, 1.95], "O90": [10.12, 4.03, 10.1], "O91": [0.2, 6.18, 1.0], "O92": [7.58, 5.92, 10.23], "O93": [5.14, 6.53, 10.01], "O94": [4.21, 10.43, 7.67], "O95": [2.98, 7.2, 1.03], "O96": [8.94, 5.47, 6.64], "O97": [10.19, 4.22, 4.36], "O98": [4.72, 4.14, 5.0], "O99": [0.75, 4.2, 7.04], "O100": [7.59, 0.22, 7.0], "O101": [0.03, 6.78, 6.06], "O102": [9.26, 7.51, 3.5], "O103": [5.93, 3.94, 2.46], "O104": [5.82, 3.59, 7.51], "O105": [4.11, 2.1, 9.4], "O106": [0.99, 3.67, 2.22], "O107": [6.44, 8.82, 8.99], "O108": [2.01, 3.51, 4.68], "O109": [9.7, 2.19, 3.15], "Ti110": [3.14, 4.82, 4.74]}}, "gap_in_hse06_ev": 5.31, "gap_in_r2scan_ev": 4.22, "levels": [{"charges": "+1/0", "above_valence_edge_in_hse06_ev": 3.15, "below_conduction_edge_in_hse06_ev": 2.16, "above_valence_edge_in_r2scan_ev": 2.55}, {"charges": "0/−1", "above_valence_edge_in_hse06_ev": 5.08, "below_conduction_edge_in_hse06_ev": 0.23, "above_valence_edge_in_r2scan_ev": 4.04}], "vertical_levels": [{"from_charge": "+1", "to_charge": "0", "above_valence_edge_in_hse06_ev": 4.58, "below_conduction_edge_in_hse06_ev": 0.73}, {"from_charge": "0", "to_charge": "+1", "above_valence_edge_in_hse06_ev": 1.79, "below_conduction_edge_in_hse06_ev": 3.52}, {"from_charge": "−1", "to_charge": "0", "above_valence_edge_in_hse06_ev": 2.71, "below_conduction_edge_in_hse06_ev": 2.6}], "u_by_charge_in_hse06_ev": {"0": 1.93}, "states_in_hse06": [{"charge": "+1", "unpaired_electrons": 0, "lowest_of_the_charges_tried_at_fermi_levels": "below 3.15 eV", "formation_energy_in_r2scan_ev": -1.62, "correction_included_in_hse06_ev": 0.34, "bonds_of_the_added_Ti": "O at 1.74, O at 1.86, O at 1.89, O at 1.94, O at 2.06 Å", "unpaired_electrons_tried_in_either_method": [0], "starts": {"HSE06": 1, "r²SCAN": 8}, "largest_force_ev_per_angstrom": 0.005, "relaxed_positions_of_atoms_that_moved_over_0.15_angstrom": {"Al2": [6.67, 7.41, 10.41], "Al3": [8.13, 2.1, 7.98], "Al6": [1.47, 2.59, 6.95], "Al8": [4.82, 8.59, 8.8], "Al10": [6.34, 4.75, 8.74], "Al11": [4.76, 2.74, 6.64], "Al13": [6.92, 4.7, 1.35], "Al14": [9.61, 7.32, 7.11], "Al15": [5.47, 8.22, 3.95], "Al16": [2.67, 3.81, 2.19], "Al18": [10.67, 5.11, 5.76], "Al20": [4.6, 10.3, 5.98], "Al26": [5.63, 2.32, 9.92], "Al27": [3.2, 0.76, 8.49], "Al28": [9.01, 5.2, 8.94], "Al31": [5.9, 4.9, 4.26], "Al36": [7.8, 4.42, 6.47], "Al37": [0.41, 7.13, 10.04], "Al41": [7.88, 7.56, 2.41], "O46": [6.79, 8.79, 3.01], "O47": [6.04, 1.54, 1.08], "O48": [0.68, 1.7, 5.64], "O49": [2.76, 6.33, 5.72], "O51": [3.25, 5.26, 3.19], "O53": [7.58, 4.59, 4.7], "O56": [7.95, 3.84, 8.39], "O59": [5.76, 6.6, 4.67], "O60": [8.28, 8.09, 0.76], "O61": [2.03, 6.94, 9.11], "O62": [5.51, 9.2, 0.74], "O63": [3.5, 5.11, 8.52], "O65": [9.95, 6.71, 8.73], "O68": [5.99, 4.04, 10.4], "O69": [1.41, 3.01, 8.73], "O75": [8.97, 10.1, 9.59], "O76": [0.42, 1.15, 0.32], "O77": [3.34, 9.28, 9.66], "O79": [6.53, 5.53, 7.07], "O81": [6.74, 6.4, 1.65], "O84": [3.17, 2.09, 7.06], "O85": [5.61, 8.94, 5.55], "O87": [7.96, 7.8, 6.44], "O90": [9.99, 4.1, 10.02], "O92": [7.48, 5.95, 9.6], "O93": [4.91, 7.02, 9.97], "O94": [4.48, 10.2, 7.74], "O96": [9.33, 5.2, 6.92], "O98": [4.68, 4.03, 5.35], "O99": [1.42, 4.28, 6.37], "O103": [5.9, 4.05, 2.7], "O104": [5.47, 3.27, 8.11], "O105": [3.82, 2.01, 9.64], "O106": [0.86, 3.64, 2.13], "O107": [6.59, 8.66, 8.97], "O108": [2.16, 3.3, 4.17], "Ti110": [2.92, 4.63, 5.0]}}, {"charge": "0", "unpaired_electrons": 1, "carriers": "on or beside the defect", "lowest_of_the_charges_tried_at_fermi_levels": "above 3.15 eV and below 5.08 eV", "formation_energy_in_r2scan_ev": 0.93, "bonds_of_the_added_Ti": "O at 1.80, O at 1.88, O at 2.01, O at 2.10, O at 2.12 Å", "atoms_with_most_spin": [{"atom": "Ti110", "spin": 0.87}], "unpaired_electrons_tried_in_either_method": [1], "starts": {"HSE06": 1, "r²SCAN": 11}, "largest_force_ev_per_angstrom": 0.031, "relaxed_positions_of_atoms_that_moved_over_0.15_angstrom": {"Al2": [6.64, 7.44, 10.45], "Al3": [8.11, 2.12, 7.95], "Al6": [1.44, 2.58, 6.96], "Al8": [4.81, 8.59, 8.82], "Al10": [6.3, 4.74, 8.72], "Al11": [4.73, 2.78, 6.58], "Al14": [9.58, 7.31, 7.08], "Al15": [5.48, 8.23, 3.96], "Al16": [2.69, 3.83, 2.28], "Al18": [10.61, 5.11, 5.74], "Al20": [4.58, 10.3, 6.0], "Al26": [5.62, 2.31, 9.89], "Al27": [3.18, 0.81, 8.45], "Al28": [8.97, 5.2, 8.92], "Al31": [5.8, 4.91, 4.16], "Al36": [7.73, 4.45, 6.41], "Al41": [7.89, 7.54, 2.42], "O46": [6.82, 8.79, 3.03], "O48": [0.67, 1.66, 5.67], "O49": [2.76, 6.37, 5.8], "O51": [3.48, 5.24, 3.16], "O52": [7.89, 2.65, 6.26], "O56": [7.92, 3.85, 8.37], "O59": [5.75, 6.62, 4.66], "O60": [8.28, 8.09, 0.77], "O61": [2.01, 6.93, 9.14], "O62": [5.53, 9.13, 0.77], "O63": [3.5, 5.11, 8.56], "O69": [1.43, 2.97, 8.77], "O75": [8.96, 10.09, 9.59], "O77": [3.35, 9.24, 9.7], "O79": [6.51, 5.56, 7.09], "O81": [6.73, 6.41, 1.68], "O84": [3.15, 2.07, 7.05], "O85": [5.59, 8.95, 5.56], "O90": [9.98, 4.11, 9.98], "O92": [7.45, 5.93, 9.66], "O93": [4.9, 6.99, 9.97], "O94": [4.44, 10.2, 7.76], "O96": [9.25, 5.25, 6.88], "O98": [4.77, 4.0, 5.3], "O99": [1.29, 4.25, 6.43], "O103": [5.95, 4.01, 2.61], "O104": [5.45, 3.26, 8.07], "O105": [3.81, 2.01, 9.64], "O106": [0.85, 3.65, 2.06], "O107": [6.57, 8.68, 8.99], "O108": [2.11, 3.34, 4.09], "Ti110": [2.87, 4.63, 5.1]}}, {"charge": "−1", "unpaired_electrons": 0, "carriers": "on or beside the defect", "lowest_of_the_charges_tried_at_fermi_levels": "above 5.08 eV", "formation_energy_in_r2scan_ev": 4.97, "correction_included_in_hse06_ev": 0.11, "bonds_of_the_added_Ti": "O at 1.79, O at 1.89, O at 2.00, O at 2.04, O at 2.29 Å", "other_minima": [{"uncorrected_energy_over_this_in_hse06_ev": 0.21, "unpaired_electrons": 2}], "unpaired_electrons_tried_in_either_method": [0, 2], "starts": {"HSE06": 2, "r²SCAN": 17}, "largest_force_ev_per_angstrom": 0.03, "relaxed_positions_of_atoms_that_moved_over_0.15_angstrom": {"Al2": [6.72, 7.37, 10.43], "Al3": [8.11, 2.08, 7.9], "Al6": [1.74, 2.67, 6.81], "Al8": [4.86, 8.58, 8.92], "Al10": [6.22, 4.68, 8.66], "Al11": [4.5, 2.83, 6.51], "Al14": [9.53, 7.3, 7.05], "Al16": [2.72, 3.85, 2.31], "Al18": [10.56, 5.12, 5.68], "Al19": [2.98, 6.87, 2.84], "Al20": [4.51, 10.4, 6.14], "Al22": [10.35, 4.57, 1.14], "Al26": [5.59, 2.27, 9.87], "Al27": [3.19, 0.63, 8.59], "Al28": [8.95, 5.13, 8.86], "Al31": [5.76, 5.0, 4.03], "Al33": [6.33, 10.24, 1.84], "Al35": [1.85, 8.79, 8.78], "Al36": [7.67, 4.44, 6.33], "Al38": [7.1, 1.35, 5.35], "Al41": [7.9, 7.55, 2.44], "O46": [6.8, 8.8, 2.99], "O47": [6.06, 1.52, 1.04], "O48": [0.76, 1.74, 5.62], "O49": [2.8, 6.35, 5.83], "O51": [3.58, 5.27, 3.16], "O52": [7.9, 2.66, 6.2], "O53": [7.5, 4.66, 4.55], "O54": [8.28, 0.07, 4.7], "O56": [7.86, 3.81, 8.32], "O57": [0.37, 8.79, 9.78], "O59": [5.75, 6.69, 4.64], "O60": [8.32, 8.07, 0.78], "O61": [1.98, 6.9, 9.18], "O62": [5.49, 9.24, 0.7], "O63": [3.57, 5.16, 8.64], "O69": [1.54, 2.97, 8.66], "O75": [8.93, 10.1, 9.6], "O76": [0.43, 1.16, 0.28], "O77": [3.3, 9.22, 9.72], "O79": [6.48, 5.57, 7.07], "O81": [6.79, 6.38, 1.68], "O84": [3.19, 1.58, 7.04], "O89": [8.65, 4.29, 1.81], "O90": [10.02, 4.06, 9.88], "O92": [7.45, 5.83, 9.69], "O93": [4.92, 7.02, 10.06], "O94": [4.61, 10.13, 7.93], "O96": [9.19, 5.24, 6.83], "O98": [4.85, 4.04, 5.2], "O99": [1.25, 4.32, 6.38], "O104": [5.31, 3.24, 8.03], "O105": [3.8, 1.95, 9.68], "O106": [0.87, 3.61, 2.05], "O107": [6.65, 8.6, 9.02], "O108": [2.11, 3.45, 4.08], "Ti110": [2.92, 4.56, 5.24]}}]}